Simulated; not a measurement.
{"material": "amorphous SiO₂/largely crystalline HfO₂ with an oxide layer of 50% Dy and 50% La", "family": "dipole layers between amorphous silica and largely crystalline hafnia", "design": {"dopant": "La", "codopant": "Dy", "share": 50}, "added_cations_1e14_per_cm2": {"Dy": 3.63, "La": 3.63}, "method": "Learned potentials made this structure. NEP89 quenched the two films, and PET-MAD relaxed them, and then, with every mass set to 25 u, melted the middle of the stack at 5000 K, held it at 3200 K for 4.5 ps, cooled it to 1400 K in 9 ps and then to 100 K, and relaxed it. r²SCAN in our DFT code at 500 eV (PAW, Γ point, dipole correction) then relaxed it for up to 12 steps, towards 0.12 eV/Å. Atoms tagged 0 stayed where the potentials put them, and those tagged 2 moved as one body. The undoped stacks' and crystalline oxides' values were calculated beforehand in our DFT code, with the same PAW files. A threshold shift is the vacuum step of a blank, which is the same stack with a layer of HfO₂, less this stack's. The learned potential is poor for open 4f shells, so it melted Y in place of Dy, and only the DFT relaxation tells the two apart. There Dy is trivalent, with its 4f electrons held in the core, so their levels are left out of the gap.", "check_against_measurements": "This method missed its check: for six elements, differences between mean shifts were 0.32 V off, where 0.25 was allowed and predicting no change gives 0.44. That supports a large change's direction, and not its size. The other quantities are unchecked. Measured with Dy alone, in other stacks: about −0.25 V from a 1 nm cap, of which an unknown share reached the interface (Van Elshocht et al., Journal of Vacuum Science and Technology B 27, 209, 2009).", "limits": "There is no silicon channel, gate metal or fixed charge, and the layer was put at the interface by hand. The potentials have no explicit long-range electrostatics. PET-MAD's energies favour large dipoles more than r²SCAN's do, so it probably exaggerates differences between layers. The slab's free faces can set its gap. The melt's height is fixed by an assumed volume for each oxide, which the added thickness mostly repeats.", "note": "This is one small glass. Its step scatters from glass to glass by 0.6 to 1.2 V, depending on the layer, so only the mean of many is a prediction. A state's shares are as our DFT code divides it among the atoms, and another division would give other shares.", "caution": "Some of these results are doubtful; see the notes after them.", "zero_of_the_shifts": "The blank only adds HfO₂ to HfO₂, which should shift nothing, yet its vacuum step lies 0.26 ± 0.05 V from that of the stack with no layer, for an unknown cause. So the zero of these shifts is unsure by about that much, and those from the blank were mostly more negative than the measured ones.", "threshold_shift_of_all_cells_V": {"mean": -0.479, "standard_error": 0.073, "cells": 128, "mean_from_the_stack_with_no_layer": -0.215}, "r2SCAN": {"vacuum_step_hafnia_less_silica_eV": -2.325, "slab_gap_eV": 3.603, "highest_filled_state_shares": {"Si": 0.04, "O": 0.94, "Hf": 0.0, "Dy": 0.0, "La": 0.02}, "lowest_empty_state_shares": {"Si": 0.0, "O": 0.43, "Hf": 0.55, "Dy": 0.0, "La": 0.01}, "threshold_shift_V": 0.233, "largest_force_left_eV_per_angstrom": 0.336, "dopants": {"Dy": {"effective_coordination_number": 5.4, "oxygen_bond_angstrom": 2.275, "share_of_its_oxygens_on_Si": 0.37, "share_of_its_oxygens_on_Hf": 0.53}, "La": {"effective_coordination_number": 4.79, "oxygen_bond_angstrom": 2.391, "share_of_its_oxygens_on_Si": 0.59, "share_of_its_oxygens_on_Hf": 0.29}}, "Si_O_Si_bridges": 43, "oxygens_on_one_Si": 10, "O_O_bonds": 0}, "structure_from_the_learned_potentials": {"cell_angstrom": [10.5, 10.5, 29.0], "elements": "Si O Si Si Si O O O O Si O O Si O O O O O Si O O Si O O Si Si O Si O Si O O O O Si O O Si O Si O O O Si Si O Si Si Si O Si O O O Si O O O O O O O O Si O O O O O Si O O O Hf Hf Hf Hf Hf Hf O Hf O Hf O O O O O Hf Hf O O O O Hf O O O Hf O O O O O Hf O O O O Hf Hf Hf Hf O O O O O O O O Hf O Hf O O O Hf O O O O Hf O O O O Hf O Hf O O Hf O Dy O Dy O O La O La O O O O La O La Dy O O O Dy", "tags": "11110110001110111110001100100110001001000111100100111100011001000011011112122121111121212221122221111212121121221211221111211221112211222222122211111111111111111111", "positions_angstrom": [[9.054, 8.341, 11.127], [9.496, 9.809, 11.623], [7.674, 7.796, 13.652], [1.126, 7.333, 9.68], [8.864, 7.868, 6.233], [10.082, 1.514, 12.47], [1.17, 5.726, 9.706], [5.533, 2.681, 6.57], [7.373, 4.471, 5.93], [2.384, 2.802, 8.786], [5.235, 0.405, 12.852], [9.386, 4.31, 10.179], [4.514, 7.94, 9.614], [10.433, 10.126, 8.461], [3.902, 9.465, 9.659], [8.99, 1.221, 9.762], [10.1, 7.653, 10.126], [3.155, 1.584, 9.555], [7.315, 7.535, 9.014], [9.747, 3.645, 5.282], [7.304, 3.575, 8.374], [9.928, 2.061, 5.662], [4.798, 7.393, 11.078], [3.589, 8.86, 13.058], [4.35, 5.27, 8.69], [6.373, 3.944, 7.081], [1.978, 8.051, 10.886], [0.784, 9.171, 7.449], [3.167, 4.187, 8.571], [1.908, 4.997, 13.148], [0.878, 4.548, 11.982], [6.188, 0.344, 5.552], [8.029, 0.079, 7.397], [1.421, 7.861, 8.135], [0.499, 4.428, 10.413], [2.064, 2.247, 7.323], [4.922, 0.519, 7.904], [6.039, 1.436, 11.81], [10.311, 8.581, 6.312], [8.949, 4.845, 6.063], [3.718, 6.763, 8.77], [3.252, 4.11, 13.324], [8.795, 6.815, 16.509], [8.436, 4.658, 8.912], [4.346, 0.501, 9.388], [1.906, 10.106, 6.766], [2.13, 1.106, 6.189], [9.1, 0.901, 11.371], [5.07, 1.144, 6.404], [5.334, 5.141, 7.422], [5.104, 9.363, 13.404], [7.724, 8.501, 10.239], [5.532, 1.022, 10.351], [7.596, 5.973, 9.392], [7.746, 10.481, 5.791], [3.649, 1.097, 5.606], [9.071, 6.394, 5.558], [5.068, 4.864, 10.085], [5.666, 2.859, 12.457], [9.815, 1.931, 7.291], [0.899, 1.515, 5.191], [1.115, 8.685, 13.457], [9.45, 4.824, 7.62], [9.256, 0.728, 8.229], [8.181, 7.773, 7.718], [7.981, 8.925, 5.351], [1.204, 5.117, 14.573], [7.592, 1.099, 11.945], [8.751, 1.072, 5.074], [2.239, 8.055, 12.502], [5.837, 8.004, 8.665], [1.105, 3.108, 9.715], [8.756, 8.962, 19.934], [7.04, 9.081, 23.497], [5.245, 7.429, 18.462], [8.79, 6.497, 22.398], [5.288, 1.246, 22.395], [3.384, 4.914, 19.87], [5.288, 6.495, 22.399], [7.068, 6.25, 18.397], [7.236, 4.841, 19.782], [5.479, 1.422, 16.316], [8.779, 2.206, 17.559], [3.419, 6.225, 18.408], [1.787, 10.376, 23.866], [8.817, 6.206, 20.263], [0.043, 5.089, 21.919], [1.777, 6.255, 20.288], [0.039, 9.084, 23.498], [1.788, 6.496, 22.402], [0.035, 10.338, 21.914], [1.793, 1.029, 20.23], [8.728, 3.894, 16.5], [3.537, 10.333, 21.911], [0.039, 3.832, 23.5], [7.04, 2.359, 22.108], [1.786, 2.682, 23.923], [5.273, 5.911, 20.177], [8.826, 7.535, 18.374], [3.821, 3.465, 18.524], [7.024, 8.787, 17.964], [8.79, 7.933, 23.925], [0.043, 1.377, 18.275], [5.288, 10.374, 23.868], [7.114, 10.124, 19.782], [0.04, 7.614, 22.107], [5.194, 4.152, 15.459], [3.378, 0.938, 18.142], [8.787, 10.375, 23.872], [3.508, 10.103, 19.735], [8.79, 1.246, 22.397], [3.539, 9.082, 23.496], [10.469, 10.272, 19.745], [1.788, 7.936, 23.926], [5.279, 1.061, 20.104], [1.765, 9.043, 19.992], [7.041, 10.332, 21.912], [3.538, 7.608, 22.11], [3.498, 8.734, 18.109], [5.306, 8.968, 19.921], [5.165, 6.788, 16.573], [5.287, 2.01, 18.199], [0.038, 2.366, 22.105], [1.879, 2.326, 18.469], [0.057, 6.189, 18.378], [7.04, 7.608, 22.108], [8.786, 5.124, 23.869], [1.706, 7.584, 18.54], [8.99, 3.72, 19.378], [7.2, 0.944, 18.184], [5.289, 2.682, 23.922], [3.535, 5.081, 21.916], [0.012, 4.879, 19.888], [1.386, 3.829, 17.208], [7.036, 5.082, 21.914], [3.538, 2.359, 22.108], [5.287, 5.123, 23.872], [3.537, 3.83, 23.499], [8.79, 2.683, 23.925], [1.786, 1.248, 22.394], [1.663, 3.691, 19.976], [5.289, 7.933, 23.922], [7.039, 3.83, 23.497], [1.788, 5.125, 23.878], [10.412, 5.348, 16.258], [6.539, 3.557, 18.435], [7.021, 10.174, 16.154], [7.164, 6.35, 14.17], [8.256, 9.02, 14.572], [4.422, 2.308, 14.405], [1.543, 0.43, 15.159], [2.716, 9.213, 15.63], [8.799, 0.984, 15.976], [0.019, 8.826, 18.163], [6.308, 8.42, 12.943], [2.619, 6.477, 12.831], [3.308, 5.281, 16.187], [5.098, 9.553, 15.012], [5.202, 5.463, 12.148], [6.942, 5.439, 16.144], [8.737, 7.468, 12.444], [8.784, 0.93, 20.314], [1.781, 7.171, 16.511], [10.212, 0.007, 14.097]]}, "structure_after_r2SCAN": {"cell_angstrom": [10.5, 10.5, 29.0], "elements": "Si O Si Si Si O O O O Si O O Si O O O O O Si O O Si O O Si Si O Si O Si O O O O Si O O Si O Si O O O Si Si O Si Si Si O Si O O O Si O O O O O O O O Si O O O O O Si O O O Hf Hf Hf Hf Hf Hf O Hf O Hf O O O O O Hf Hf O O O O Hf O O O Hf O O O O O Hf O O O O Hf Hf Hf Hf O O O O O O O O Hf O Hf O O O Hf O O O O Hf O O O O Hf O Hf O O Hf O Dy O Dy O O La O La O O O O La O La Dy O O O Dy", "tags": "11110110001110111110001100100110001001000111100100111100011001000011011112122121111121212221122221111212121121221211221111211221112211222222122211111111111111111111", "positions_angstrom": [[9.105, 8.398, 11.073], [9.571, 9.864, 11.582], [7.688, 7.823, 13.516], [1.127, 7.297, 9.651], [8.864, 7.868, 6.233], [10.069, 1.638, 12.36], [1.115, 5.69, 9.648], [5.533, 2.681, 6.57], [7.373, 4.471, 5.93], [2.384, 2.802, 8.786], [5.126, 0.353, 12.729], [9.332, 4.254, 10.159], [4.511, 7.909, 9.657], [10.433, 10.126, 8.461], [3.906, 9.447, 9.709], [8.941, 1.246, 9.736], [10.118, 7.687, 10.071], [3.16, 1.576, 9.566], [7.33, 7.557, 9.022], [9.747, 3.645, 5.282], [7.304, 3.575, 8.374], [9.928, 2.061, 5.662], [4.764, 7.308, 11.107], [3.591, 8.74, 13.019], [4.35, 5.27, 8.69], [6.373, 3.944, 7.081], [1.977, 7.943, 10.905], [0.784, 9.171, 7.449], [3.167, 4.187, 8.571], [1.833, 4.904, 13.033], [0.698, 4.592, 11.95], [6.188, 0.344, 5.552], [8.029, 0.079, 7.397], [1.421, 7.861, 8.135], [0.436, 4.404, 10.363], [2.064, 2.247, 7.323], [4.922, 0.519, 7.904], [6.041, 1.357, 11.751], [10.311, 8.581, 6.312], [8.949, 4.845, 6.063], [3.718, 6.763, 8.77], [3.206, 4.103, 12.857], [8.736, 6.72, 16.181], [8.416, 4.665, 8.894], [4.344, 0.479, 9.379], [1.906, 10.106, 6.766], [2.13, 1.106, 6.189], [9.083, 0.93, 11.324], [5.07, 1.144, 6.404], [5.334, 5.141, 7.422], [5.098, 9.303, 13.277], [7.764, 8.566, 10.21], [5.592, 0.974, 10.276], [7.624, 5.999, 9.411], [7.746, 10.481, 5.791], [3.649, 1.097, 5.606], [9.071, 6.394, 5.558], [5.135, 4.816, 10.017], [5.641, 2.782, 12.354], [9.815, 1.931, 7.291], [0.899, 1.515, 5.191], [1.127, 8.842, 13.421], [9.45, 4.824, 7.62], [9.256, 0.728, 8.229], [8.181, 7.773, 7.718], [7.981, 8.925, 5.351], [1.303, 4.646, 14.537], [7.588, 1.013, 11.964], [8.751, 1.072, 5.074], [2.179, 8.026, 12.516], [5.837, 7.997, 8.72], [1.102, 3.088, 9.724], [8.675, 8.869, 19.591], [6.991, 8.932, 23.13], [5.212, 7.395, 18.155], [8.741, 6.348, 22.031], [5.238, 1.097, 22.029], [3.335, 4.811, 19.487], [5.239, 6.346, 22.032], [7.008, 6.259, 18.072], [7.15, 4.812, 19.451], [5.375, 1.466, 15.957], [8.894, 2.182, 17.286], [3.396, 6.175, 18.061], [1.738, 10.227, 23.5], [8.788, 6.088, 19.886], [-0.006, 4.94, 21.552], [1.724, 6.089, 19.888], [-0.01, 8.935, 23.131], [1.739, 6.347, 22.036], [-0.014, 10.189, 21.547], [1.756, 0.896, 19.912], [8.567, 3.853, 16.221], [3.488, 10.184, 21.545], [-0.01, 3.683, 23.133], [6.991, 2.21, 21.741], [1.737, 2.533, 23.556], [5.196, 5.872, 19.856], [8.772, 7.462, 18.038], [3.516, 3.416, 17.941], [6.98, 8.848, 17.623], [8.741, 7.784, 23.558], [0.044, 1.106, 17.975], [5.239, 10.225, 23.502], [7.073, 10.118, 19.392], [-0.009, 7.465, 21.741], [5.091, 4.256, 14.969], [3.31, 0.838, 17.822], [8.738, 10.226, 23.506], [3.486, 9.999, 19.398], [8.741, 1.097, 22.031], [3.49, 8.933, 23.129], [10.409, 10.09, 19.409], [1.739, 7.787, 23.56], [5.226, 0.986, 19.724], [1.732, 8.92, 19.663], [6.992, 10.183, 21.545], [3.489, 7.459, 21.744], [3.471, 8.672, 17.795], [5.282, 8.902, 19.599], [5.162, 6.824, 16.245], [5.167, 2.01, 17.817], [-0.011, 2.217, 21.738], [1.778, 2.176, 18.312], [-0.016, 6.171, 18.041], [6.991, 7.46, 21.742], [8.737, 4.975, 23.503], [1.65, 7.489, 18.202], [8.781, 3.59, 19.102], [7.182, 1.073, 17.826], [5.24, 2.533, 23.555], [3.486, 4.932, 21.549], [-0.021, 4.67, 19.41], [0.534, 3.666, 17.532], [6.987, 4.934, 21.547], [3.489, 2.21, 21.742], [5.238, 4.974, 23.505], [3.488, 3.681, 23.133], [8.741, 2.534, 23.558], [1.737, 1.099, 22.027], [1.699, 3.545, 19.811], [5.24, 7.784, 23.556], [6.99, 3.681, 23.131], [1.739, 4.976, 23.512], [10.287, 5.23, 16.006], [6.161, 3.698, 18.137], [7.028, 10.261, 15.853], [7.112, 6.36, 13.924], [8.253, 9.004, 14.479], [4.09, 2.267, 14.091], [1.836, 0.761, 14.799], [2.743, 9.36, 15.479], [8.916, 0.996, 15.679], [-0.023, 8.746, 17.822], [6.385, 8.523, 12.766], [2.356, 6.477, 13.044], [3.364, 5.448, 15.79], [5.111, 9.474, 14.885], [5.337, 5.312, 12.088], [6.869, 5.372, 15.845], [8.821, 7.498, 12.377], [8.74, 0.825, 19.946], [1.746, 7.192, 16.184], [10.336, 0.187, 13.945]]}, "notes_on_the_results": {"known_limit": "Where our DFT code holds a lanthanide's 4f shell in the core, it uses pslibrary's PAW files with an added f projector. That projector was set by agreement with VASP, so a repeat in VASP isn't wholly independent. "}, "run_times": ["melt and quench of 2 cells with the learned potential PET-MAD, 64 runs (164 atoms): 2,774 to 5,912 s each on 4 vCPUs (AMD EPYC, Intel Xeon).", "r²SCAN relaxation in our DFT code, 128 runs (164 atoms): 111 to 2,070 s each on 16 vCPUs (AMD EPYC, Intel Xeon).", "HSE06 single point in our DFT code, 4 runs (164 atoms): 469 to 1,177 s each on 16 vCPUs (AMD EPYC, Intel Xeon)."]}